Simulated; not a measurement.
{"formula": "Na8TiAs4", "space_group": "Fd-3m", "property": "electric field gradients and quadrupole couplings", "method": {"name": "r²SCAN", "program": "dft", "known_error": "In our tests on 74 crystals, 83 quadrupole couplings of various elements lay typically 10% from the measured ones, and within 25% four times in five, though small ones can be far off."}, "notes": ["The gradients are for atoms at rest. Vzz is the tensor's principal value of largest size. A coupling is the size of eQVzz/h, for the isotope's tabulated quadrupole moment Q (Stone, IAEA, INDC(NDS)-0833, 2021). A site's number counts its element's sites in the structure's order.", "The remaining notes are on the crystal's structure and ground state.", "The gap in r²SCAN is typically 20 to 30% too narrow, by our tests."], "values": {"sites": {"Na1": {"Vzz_1e21_V_per_m2": -0.63, "asymmetry": 0.0, "isotope": "23Na", "quadrupole_coupling_size_MHz": 1.58, "highest_NQR_line_MHz": 0.788}, "Na2": {"Vzz_1e21_V_per_m2": -0.85, "asymmetry": 0.58, "isotope": "23Na", "quadrupole_coupling_size_MHz": 2.15, "highest_NQR_line_MHz": 1.13}, "Ti": {"Vzz_1e21_V_per_m2": 0.0}, "As": {"Vzz_1e21_V_per_m2": -3.61, "asymmetry": 0.0, "Vzz_axis": "along ⟨111⟩ (towards a neighbouring Ti)", "isotope": "75As", "quadrupole_coupling_size_MHz": 27.1, "highest_NQR_line_MHz": 13.6}}}, "structure": {"origin_choice": 2, "cell": {"a": 13.719}, "sites": [["Na", "16c", 0, 0, 0], ["Na", "48f", 0.4039, 0.125, 0.125], ["Ti", "8a", 0.125, 0.125, 0.125], ["As", "32e", 0.23, 0.23, 0.23]], "relaxed_in": "r²SCAN", "starting_structure": "a calculated one from the Materials Project"}, "ground_state": {"method": "r²SCAN", "program": "dft", "energy_above_hull_meV_per_atom": 0, "magnetic_order": "none"}, "notes_on_the_results": {"notes": ["Among the atoms of As, Vzz lies along 4 different directions.", "By Löwdin's projections, As's p orbital along the axis of Vzz holds 1.47 electrons, and the two across it 1.56 each on average. These counts move charge from anions to cations, so they compare only between sites with like neighbours, and to about 0.03 electron. In our tests an imbalance of under 0.2 electron followed the gradient poorly."]}, "run_times": {"this_property": ["r²SCAN single point with electric field gradients (26 atoms, 4×4×4 k-mesh): 25 s on 4 vCPUs (AMD EPYC).", "r²SCAN single point (26 atoms, 4×4×4 k-mesh): 34 s on 4 vCPUs (AMD EPYC).", "Together these used 3.9 vCPU-minutes."]}}